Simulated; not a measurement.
{"series": "desorption of a group V dimer, as the crystal changes (reaction: 2 Sb (top layer) → Sb₂(g) + a dimer vacancy; face: (001)-2×1; cover of the other sites: none; top layers: one whole layer of the element that leaves; at the two atoms of one dimer (bare Sb and bare Sb))", "what_changes": "the crystal", "about": "These values are gathered from the members' own records, and the series may have further members that aren't given here. A pair of members is compared in the methods that have both. The methods disagree on it if two put it in opposite orders, each by more than any stated margin, and it's otherwise too close to tell if one is within that margin. Signs are counted likewise. A percentage is null where the mean size is within the margin. Agreement between methods doesn't show that they're right.", "quantities": [{"quantity": "the reaction energy, in eV", "methods_and_checks": ["Plane-wave PAW DFT on slabs in the DFT code, with no zero-point terms. A learned potential proposed the structures, r²SCAN+rVV10 converged them, and any other method is a single point on those. This sort of step hasn't been checked against measurements. Where 17 of our saddles' energies from the gas were set against experiments, mostly for small molecules on silicon and metals, r²SCAN+rVV10 was off by 0.38 eV on average (70% of their mean size), and too low in 16. On the same structures the error was 0.30 eV (55%) in rev-vdW-DF2, 0.28 eV (51%) in RPBE. RPBE has no dispersion term, so can put a state that dispersion binds, as it does a large adsorbed molecule, far too high. The methods' agreement is therefore also counted without it."], "members": [{"member": "Ge", "note": "Its own record lists a doubt.", "r²SCAN+rVV10": 5.18, "HSE06-D3(BJ)": 5.92, "rev-vdW-DF2": 4.23, "RPBE": 3.15}, {"member": "Si", "note": "Its own record lists a doubt.", "r²SCAN+rVV10": 4.97, "HSE06-D3(BJ)": 5.84, "rev-vdW-DF2": 4.28, "RPBE": 3.15, "ωB97M-V": 5.62}], "agreement": {"margin": 0.03, "all methods but RPBE": {"on_each_member's_sign": {"agree": 2, "disagree": 0}, "on_each_pair's_order": {"agree": 0, "disagree": 1}}, "all methods": {"on_each_member's_sign": {"agree": 2, "disagree": 0}, "on_each_pair's_order": {"agree": 0, "disagree": 1}}, "HSE06-D3(BJ) against r²SCAN+rVV10": {"on_each_member's_sign": {"agree": 2, "disagree": 0}, "on_each_pair's_order": {"agree": 1, "disagree": 0}, "mean_difference": 0.805, "mean_absolute_difference_as_percent_of_the_mean_size": 15.9, "mean_absolute_difference_in_changes_between_members_as_percent_of_their_mean_size": 61.9}, "rev-vdW-DF2 against r²SCAN+rVV10": {"on_each_member's_sign": {"agree": 2, "disagree": 0}, "on_each_pair's_order": {"agree": 0, "disagree": 1}, "mean_difference": -0.82, "mean_absolute_difference_as_percent_of_the_mean_size": 16.2, "mean_absolute_difference_in_changes_between_members_as_percent_of_their_mean_size": 123.8}, "RPBE against r²SCAN+rVV10": {"on_each_member's_sign": {"agree": 2, "disagree": 0}, "on_each_pair's_order": {"agree": 0, "disagree": 0, "too_close_to_tell": 1}, "mean_difference": -1.92, "mean_absolute_difference_as_percent_of_the_mean_size": 37.9, "mean_absolute_difference_in_changes_between_members_as_percent_of_their_mean_size": 100.0}}}]}